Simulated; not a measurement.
{"series": "A molecule parts over two of the surface's atoms (the etchant: HF; the proton's relay: none; the surface: bare anatase TiO₂(001); the atoms to which its halves are drawn: Ti and O; the earlier steps' gas: HF)", "what_changes": "the number of earlier steps on that atom", "about": "These values are gathered from the members' own records, and the series may have further members that aren't given here. A pair of members is compared in the methods that have both. The methods disagree on it if two put it in opposite orders, each by more than any stated margin, and it's otherwise too close to tell if one is within that margin. Signs are counted likewise. A percentage is null where the mean size is within the margin. Agreement between methods doesn't show that they're right.", "quantities": [{"quantity": "the barrier from the lowest earlier minimum on the surface to the saddle, in eV", "methods_and_checks": ["Plane-wave PAW DFT on slabs in the DFT code, with no zero-point terms. A learned potential proposed the structures, r²SCAN+rVV10 converged them, and any other method is a single point on those. This sort of step hasn't been checked against measurements. Where 17 saddles from the same search were set against experiments, mostly for small molecules on silicon and metals, r²SCAN+rVV10's energy from the gas was off by 0.38 eV on average (70% of their mean size), and too low in 16. RPBE has no dispersion term, so can put a state that dispersion binds, as it does a large adsorbed molecule, far too high. The methods' agreement is therefore also counted without it."], "members": [{"member": "0", "note": "A path with no barrier was found."}, {"member": "1", "note": "Its own record lists a doubt.", "r²SCAN+rVV10": 0.88, "HSE06-D3(BJ)": 0.96, "rev-vdW-DF2": 0.87, "RPBE": 0.88, "ωB97M-V": 0.91}, {"member": "2", "note": "The reacting atom loses a halogen on the way, so the path doesn't end in the named product."}, {"member": "3", "note": "Its own record lists a doubt.", "r²SCAN+rVV10": 0.21, "HSE06-D3(BJ)": 0.25, "rev-vdW-DF2": 0.19, "RPBE": 0.19, "ωB97M-V": 0.23}], "agreement": {"margin": 0.03, "all methods but RPBE": {"on_each_member's_sign": {"agree": 2, "disagree": 0}, "on_each_pair's_order": {"agree": 1, "disagree": 0}}, "all methods": {"on_each_member's_sign": {"agree": 2, "disagree": 0}, "on_each_pair's_order": {"agree": 1, "disagree": 0}}, "HSE06-D3(BJ) against r²SCAN+rVV10": {"on_each_member's_sign": {"agree": 2, "disagree": 0}, "on_each_pair's_order": {"agree": 1, "disagree": 0}, "mean_difference": 0.06, "mean_absolute_difference_as_percent_of_the_mean_size": 11.0, "mean_absolute_difference_in_changes_between_members_as_percent_of_their_mean_size": 6.0}, "rev-vdW-DF2 against r²SCAN+rVV10": {"on_each_member's_sign": {"agree": 2, "disagree": 0}, "on_each_pair's_order": {"agree": 1, "disagree": 0}, "mean_difference": -0.015, "mean_absolute_difference_as_percent_of_the_mean_size": 2.8, "mean_absolute_difference_in_changes_between_members_as_percent_of_their_mean_size": 1.5}, "ωB97M-V against r²SCAN+rVV10": {"on_each_member's_sign": {"agree": 2, "disagree": 0}, "on_each_pair's_order": {"agree": 1, "disagree": 0}, "mean_difference": 0.025, "mean_absolute_difference_as_percent_of_the_mean_size": 4.6, "mean_absolute_difference_in_changes_between_members_as_percent_of_their_mean_size": 1.5}, "RPBE against r²SCAN+rVV10": {"on_each_member's_sign": {"agree": 2, "disagree": 0}, "on_each_pair's_order": {"agree": 1, "disagree": 0}, "mean_difference": -0.01, "mean_absolute_difference_as_percent_of_the_mean_size": 1.8, "mean_absolute_difference_in_changes_between_members_as_percent_of_their_mean_size": 3.0}}}, {"quantity": "the largest rise on the whole way from the reactants to the products, any desorption included, in eV", "methods_and_checks": ["Plane-wave PAW DFT on slabs in the DFT code, with no zero-point terms. A learned potential proposed the structures, r²SCAN+rVV10 converged them, and any other method is a single point on those. This sort of step hasn't been checked against measurements. Where 17 saddles from the same search were set against experiments, mostly for small molecules on silicon and metals, r²SCAN+rVV10's energy from the gas was off by 0.38 eV on average (70% of their mean size), and too low in 16. RPBE has no dispersion term, so can put a state that dispersion binds, as it does a large adsorbed molecule, far too high. The methods' agreement is therefore also counted without it."], "members": [{"member": "0", "note": "No saddle was found. Its own record lists a doubt.", "r²SCAN+rVV10": 0.0}, {"member": "1", "note": "Its own record lists a doubt.", "r²SCAN+rVV10": 0.88, "HSE06-D3(BJ)": 0.96, "rev-vdW-DF2": 0.87, "RPBE": 0.88, "ωB97M-V": 0.91}, {"member": "2", "note": "The reacting atom loses a halogen on the way, so the path doesn't end in the named product."}, {"member": "3", "note": "Its own record lists a doubt.", "r²SCAN+rVV10": 0.21, "HSE06-D3(BJ)": 0.25, "rev-vdW-DF2": 0.19, "RPBE": 0.19, "ωB97M-V": 0.23}], "agreement": {"margin": 0.03, "all methods but RPBE": {"on_each_member's_sign": {"agree": 2, "disagree": 0}, "on_each_pair's_order": {"agree": 1, "disagree": 0}}, "all methods": {"on_each_member's_sign": {"agree": 2, "disagree": 0}, "on_each_pair's_order": {"agree": 1, "disagree": 0}}, "HSE06-D3(BJ) against r²SCAN+rVV10": {"on_each_member's_sign": {"agree": 2, "disagree": 0}, "on_each_pair's_order": {"agree": 1, "disagree": 0}, "mean_difference": 0.06, "mean_absolute_difference_as_percent_of_the_mean_size": 11.0, "mean_absolute_difference_in_changes_between_members_as_percent_of_their_mean_size": 6.0}, "rev-vdW-DF2 against r²SCAN+rVV10": {"on_each_member's_sign": {"agree": 2, "disagree": 0}, "on_each_pair's_order": {"agree": 1, "disagree": 0}, "mean_difference": -0.015, "mean_absolute_difference_as_percent_of_the_mean_size": 2.8, "mean_absolute_difference_in_changes_between_members_as_percent_of_their_mean_size": 1.5}, "ωB97M-V against r²SCAN+rVV10": {"on_each_member's_sign": {"agree": 2, "disagree": 0}, "on_each_pair's_order": {"agree": 1, "disagree": 0}, "mean_difference": 0.025, "mean_absolute_difference_as_percent_of_the_mean_size": 4.6, "mean_absolute_difference_in_changes_between_members_as_percent_of_their_mean_size": 1.5}, "RPBE against r²SCAN+rVV10": {"on_each_member's_sign": {"agree": 2, "disagree": 0}, "on_each_pair's_order": {"agree": 1, "disagree": 0}, "mean_difference": -0.01, "mean_absolute_difference_as_percent_of_the_mean_size": 1.8, "mean_absolute_difference_in_changes_between_members_as_percent_of_their_mean_size": 3.0}}}, {"quantity": "the saddle's energy from the gas, in eV", "methods_and_checks": ["Plane-wave PAW DFT on slabs in the DFT code, with no zero-point terms. A learned potential proposed the structures, r²SCAN+rVV10 converged them, and any other method is a single point on those. This sort of step hasn't been checked against measurements. Where 17 saddles from the same search were set against experiments, mostly for small molecules on silicon and metals, r²SCAN+rVV10's energy from the gas was off by 0.38 eV on average (70% of their mean size), and too low in 16. RPBE has no dispersion term, so can put a state that dispersion binds, as it does a large adsorbed molecule, far too high. The methods' agreement is therefore also counted without it."], "members": [{"member": "0", "note": "A path with no barrier was found."}, {"member": "1", "note": "Its own record lists a doubt.", "r²SCAN+rVV10": 0.11, "HSE06-D3(BJ)": 0.32, "rev-vdW-DF2": 0.27, "RPBE": 0.66, "ωB97M-V": 0.2}, {"member": "2", "note": "The reacting atom loses a halogen on the way, so the path doesn't end in the named product."}, {"member": "3", "note": "Its own record lists a doubt.", "r²SCAN+rVV10": -0.52, "HSE06-D3(BJ)": -0.37, "rev-vdW-DF2": -0.38, "RPBE": 0.03, "ωB97M-V": -0.42}], "agreement": {"margin": 0.03, "all methods but RPBE": {"on_each_member's_sign": {"agree": 2, "disagree": 0}, "on_each_pair's_order": {"agree": 1, "disagree": 0}}, "all methods": {"on_each_member's_sign": {"agree": 1, "disagree": 0, "too_close_to_tell": 1}, "on_each_pair's_order": {"agree": 1, "disagree": 0}}, "HSE06-D3(BJ) against r²SCAN+rVV10": {"on_each_member's_sign": {"agree": 2, "disagree": 0}, "on_each_pair's_order": {"agree": 1, "disagree": 0}, "mean_difference": 0.18, "mean_absolute_difference_as_percent_of_the_mean_size": 57.1, "mean_absolute_difference_in_changes_between_members_as_percent_of_their_mean_size": 9.5}, "rev-vdW-DF2 against r²SCAN+rVV10": {"on_each_member's_sign": {"agree": 2, "disagree": 0}, "on_each_pair's_order": {"agree": 1, "disagree": 0}, "mean_difference": 0.15, "mean_absolute_difference_as_percent_of_the_mean_size": 47.6, "mean_absolute_difference_in_changes_between_members_as_percent_of_their_mean_size": 3.2}, "ωB97M-V against r²SCAN+rVV10": {"on_each_member's_sign": {"agree": 2, "disagree": 0}, "on_each_pair's_order": {"agree": 1, "disagree": 0}, "mean_difference": 0.095, "mean_absolute_difference_as_percent_of_the_mean_size": 30.2, "mean_absolute_difference_in_changes_between_members_as_percent_of_their_mean_size": 1.6}, "RPBE against r²SCAN+rVV10": {"on_each_member's_sign": {"agree": 1, "disagree": 0, "too_close_to_tell": 1}, "on_each_pair's_order": {"agree": 1, "disagree": 0}, "mean_difference": 0.55, "mean_absolute_difference_as_percent_of_the_mean_size": 174.6, "mean_absolute_difference_in_changes_between_members_as_percent_of_their_mean_size": 0.0}}}, {"quantity": "the reaction energy, in eV", "methods_and_checks": ["Plane-wave PAW DFT on slabs in the DFT code, with no zero-point terms. A learned potential proposed the structures, r²SCAN+rVV10 converged them, and any other method is a single point on those. This sort of step hasn't been checked against measurements. Where 17 saddles from the same search were set against experiments, mostly for small molecules on silicon and metals, r²SCAN+rVV10's energy from the gas was off by 0.38 eV on average (70% of their mean size), and too low in 16. RPBE has no dispersion term, so can put a state that dispersion binds, as it does a large adsorbed molecule, far too high. The methods' agreement is therefore also counted without it."], "members": [{"member": "0", "note": "Its own record lists a doubt. Its path ends as F (on 1 Ti) + H (on 1 O), with the surface's Ti91–O101 parted.", "r²SCAN+rVV10": -2.65, "HSE06-D3(BJ)": -2.69, "rev-vdW-DF2": -2.4, "RPBE": -2.16, "ωB97M-V": -2.59}, {"member": "1", "note": "Its own record lists a doubt. Its path ends as *TiF–F + H (on 1 OH). It's to the lowest product found, which is at another bond or site than the path. The path's own is -1.02 eV in r²SCAN+rVV10. The lowest product also has Ti92–F109 formed, which its energy includes.", "r²SCAN+rVV10": -1.07, "rev-vdW-DF2": -0.78, "RPBE": -0.15, "ωB97M-V": -0.99}, {"member": "2", "note": "Its own record lists a doubt. It's to the lowest product found, which is at another bond or site than the path. The lowest product found is *TiF₂–F + H (on 1 O). ", "r²SCAN+rVV10": -0.79, "HSE06-D3(BJ)": -0.56, "rev-vdW-DF2": -0.6, "RPBE": -0.22, "ωB97M-V": -0.62}, {"member": "3", "note": "Its own record lists a doubt. Its path ends as *TiF₃–F + H (on 1 OH).", "HSE06-D3(BJ)": -0.6, "rev-vdW-DF2": -0.64, "RPBE": -0.15, "ωB97M-V": -0.69}]}, {"quantity": "the adsorption energy, in eV", "methods_and_checks": ["Plane-wave PAW DFT on slabs in the DFT code, with no zero-point terms. A learned potential proposed the structures, r²SCAN+rVV10 converged them, and any other method is a single point on those. This sort of step hasn't been checked against measurements. Where 17 saddles from the same search were set against experiments, mostly for small molecules on silicon and metals, r²SCAN+rVV10's energy from the gas was off by 0.38 eV on average (70% of their mean size), and too low in 16. RPBE has no dispersion term, so can put a state that dispersion binds, as it does a large adsorbed molecule, far too high. The methods' agreement is therefore also counted without it."], "members": [{"member": "1", "note": "Its own record lists a doubt.", "HSE06-D3(BJ)": -0.64, "rev-vdW-DF2": -0.6, "RPBE": -0.22, "ωB97M-V": -0.71}, {"member": "2", "note": "Its own record lists a doubt.", "HSE06-D3(BJ)": -0.72, "rev-vdW-DF2": -0.67, "RPBE": -0.27, "ωB97M-V": -0.75}, {"member": "3", "note": "Its own record lists a doubt.", "HSE06-D3(BJ)": -0.62, "rev-vdW-DF2": -0.57, "RPBE": -0.16, "ωB97M-V": -0.65}]}]}